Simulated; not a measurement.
{"formula": "BaCaInN", "space_group": "Cmcm", "property": "plasma frequency and Fermi velocity", "method": {"name": "r²SCAN+rVV10", "program": "Our DFT code and BoltzTraP2 26.3.1", "known_error": "In our tests on 28 metals, its plasma frequencies missed the measured ones by 13% in the median and were mostly too high, most of all in the magnets Fe and FeSn, at 1.7 and 2.6 times the measured."}, "notes": ["BoltzTraP2 interpolated the bands from 3360 irreducible k-points. The sums over the Fermi surface are at 300 K, without spin–orbit coupling. The plasma frequency is Drude's, unscreened. All electrons are taken to have one mean free path λ, which isn't calculated. Correlations that make electrons heavier are left out."], "structure": {"cell": {"a": 3.719, "b": 23.007, "c": 4.947}, "sites": [["Ba", "4c", 0, 0.1232, 0.25], ["Ca", "4c", 0, 0.2734, 0.25], ["In", "4c", 0, 0.4672, 0.25], ["N", "4c", 0, 0.7068, 0.25]], "relaxed_in": "r²SCAN+rVV10", "starting_structure": "a calculated one, made by putting other elements into a structure from the Materials Project or the Crystallography Open Database and relaxing it with the learned potential PET-OMat"}, "values": {"plasma_frequency_eV": 2.29, "rms_fermi_velocity_1e5_m_per_s": 3.93, "resistivity_times_mean_free_path_1e-16_ohm_m2": 41.8, "lowest_plasma_frequency_eV": 0.41, "highest_plasma_frequency_eV": 3.07, "resistivity_times_mean_free_path_along_best_axis_1e-16_ohm_m2": 26.1, "resistivity_times_mean_free_path_along_worst_axis_1e-16_ohm_m2": 799}, "ground_state": {"method": "r²SCAN+rVV10", "program": "our DFT code", "energy_above_hull_meV_per_atom": 50, "magnetic_order": "none"}, "repeats": [{"of": "a sum over the Fermi surface", "report": ["Fermi surface at 300 K, on the structure that our DFT code relaxed, by BoltzTraP2 on VASP's bands in r²SCAN+rVV10 without spin–orbit coupling.", "The plasma frequency is 3.04 eV along a, 2.46 along c and 0.42 along b, with a root mean square of 2.27. The root-mean-square velocity is 3.90 × 10⁵ m/s. On its own k-mesh and at 300 K, this sum has 0.34 states per eV and atom at the Fermi level.", "With one mean free path for all electrons, the resistivity times that path is 25.9 × 10⁻¹⁶ Ω m² along a, 31.3 along c and 785 along b, with a harmonic mean of 41.7.", "Each run chooses its own uniform k-mesh, which here has 7,840 points, so part of any difference from another run may be the mesh's."], "run_times": {"this_calculation": ["BoltzTraP2, band interpolation and Boltzmann transport, 4 runs (8 atoms, 4 bands): from 3 s (96 irreducible k-points) to 9 s (1,224 irreducible k-points) on 4 vCPUs (AMD EPYC), summing to 20 s."]}}], "notes_on_the_results": {"notes": ["The plasma frequency is 3.07 eV along a, 2.47 along c and 0.41 along b, with a root mean square of 2.29. On their own k-mesh, these sums have 0.34 states per eV and atom at the Fermi level.", "The resistivity times λ is 26.1 × 10⁻¹⁶ Ω m² along a, 31.0 along c and 799 along b, with a harmonic mean of 41.8."]}, "run_times": {"this_property": ["Our DFT code, r²SCAN+rVV10 single point with band energies, 10 runs (8 atoms, 336 k-points): from 11 s (bands at 96 k-points) to 28 s (bands at 1,680 k-points) on 16 vCPUs (AMD EPYC), summing to 2.8 min.", "BoltzTraP2, band interpolation and Boltzmann transport, 4 runs (8 atoms, 4 bands): from 4 s (96 irreducible k-points) to 9 s (1,224 irreducible k-points) on 4 vCPUs (AMD EPYC), summing to 22 s.", "BoltzTraP2, band interpolation and Boltzmann transport (8 atoms, 4 bands, 3,360 irreducible k-points): 37 s on 32 vCPUs (AMD EPYC).", "Together these used 66 vCPU-minutes."]}}